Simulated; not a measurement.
{"formula": "HfTi2Ni2Pd2As4", "space_group": "Pm", "property": "electric field gradients and quadrupole couplings", "method": {"name": "r²SCAN", "program": "our DFT code", "known_error": "In our tests on 74 crystals, 83 quadrupole couplings of various elements lay typically 10% from the measured ones, and within 25% four times in five, though small ones can be far off."}, "notes": ["The gradients are for atoms at rest. Vzz is the tensor's principal value of largest size. A coupling is the size of eQVzz/h, for the isotope's tabulated quadrupole moment Q (Stone, IAEA, INDC(NDS)-0833, 2021). A site's number counts its element's sites in the structure's order.", "Spin–orbit coupling is left out, which can move the gradients at and beside Hf. In our tests it moved some heavy elements' by next to nothing, and Bi's in Bi₂Se₃ by over half."], "caution": "Some of these results are doubtful; see the notes after them.", "values": {"sites": {"Hf": {"Vzz_1e21_V_per_m2": 9.64, "asymmetry": 0.67, "isotope": "177Hf", "quadrupole_coupling_size_MHz": 785, "highest_NQR_line_MHz": 160}, "Ti1": {"Vzz_1e21_V_per_m2": -1.49, "asymmetry": 0.26, "isotope": "49Ti", "quadrupole_coupling_size_MHz": 8.9, "highest_NQR_line_MHz": 1.89}, "Ti2": {"Vzz_1e21_V_per_m2": -1.5, "asymmetry": 0.17, "isotope": "49Ti", "quadrupole_coupling_size_MHz": 8.94, "highest_NQR_line_MHz": 1.91}, "Ni1": {"Vzz_1e21_V_per_m2": 1.25, "asymmetry": 0.18, "isotope": "61Ni", "quadrupole_coupling_size_MHz": 4.91, "highest_NQR_line_MHz": 2.47}, "Ni2": {"Vzz_1e21_V_per_m2": 3.06, "asymmetry": 0.13, "isotope": "61Ni", "quadrupole_coupling_size_MHz": 12.0, "highest_NQR_line_MHz": 6.01}, "Pd1": {"Vzz_1e21_V_per_m2": null}, "Pd2": {"Vzz_1e21_V_per_m2": null}, "As1": {"Vzz_1e21_V_per_m2": 8.56, "asymmetry": 0.08, "Vzz_axis": "towards a neighbouring Ni", "isotope": "75As", "quadrupole_coupling_size_MHz": 64.4, "highest_NQR_line_MHz": 32.2}, "As2": {"Vzz_1e21_V_per_m2": 4.98, "asymmetry": 0.54, "Vzz_axis": "at 20° to its shortest bond (to Ni)", "isotope": "75As", "quadrupole_coupling_size_MHz": 37.4, "highest_NQR_line_MHz": 19.6}, "As3": {"Vzz_1e21_V_per_m2": -4.1, "asymmetry": 0.05, "Vzz_axis": "along b", "isotope": "75As", "quadrupole_coupling_size_MHz": 30.8, "highest_NQR_line_MHz": 15.4}, "As4": {"Vzz_1e21_V_per_m2": 12.4, "asymmetry": 0.8, "Vzz_axis": "at 55° to its shortest bond (to Ni)", "isotope": "75As", "quadrupole_coupling_size_MHz": 93.3, "highest_NQR_line_MHz": 51.4}}}, "structure": {"cell": {"a": 6.31, "b": 3.771, "c": 7.43, "beta": 91.35}, "sites": [["Hf", "1a", 0, 0, 0], ["Ti", "1b", 0.0749, 0.5, 0.3788], ["Ti", "1b", 0.568, 0.5, 0.492], ["Ni", "1a", 0.3913, 0, 0.2496], ["Ni", "1a", 0.9069, 0, 0.6288], ["Pd", "1b", 0.1763, 0.5, 0.7521], ["Pd", "1b", 0.6879, 0.5, 0.1136], ["As", "1a", 0.2968, 0, 0.5546], ["As", "1a", 0.7856, 0, 0.3289], ["As", "1b", 0.2923, 0.5, 0.0817], ["As", "1b", 0.764, 0.5, 0.7862]], "relaxed_in": "r²SCAN", "starting_structure": "a calculated one from the Open Quantum Materials Database"}, "ground_state": {"method": "r²SCAN", "program": "our DFT code", "energy_above_hull_meV_per_atom": 13, "magnetic_order": "none"}, "notes_on_the_results": {"notes": ["In 10²¹ V/m², Vzz comes out as −3.37 (asymmetry 0.15) at Pd1 and −4.58 (asymmetry 0.77) at Pd2. That isn't given as a value, since it's what is left of large parts that cancel, on which our codes have disagreed.", "By Löwdin's projections, As1's p orbital along the axis of Vzz holds 1.25 electrons, and the two across it 1.33 each on average; As2's p orbital along the axis of Vzz holds 1.31 electrons, and the two across it 1.33 each on average; As4's p orbital along the axis of Vzz holds 1.18 electrons, and the two across it 1.31 each on average. These counts move charge from anions to cations, so they compare only between sites with like neighbours, and to about 0.03 electron. In our tests an imbalance of under 0.2 electron followed the gradient poorly.", "The gradient at Ni1 and Ni2 is less sure than the known error says. In our repeats of gradients over 0.3 × 10²¹ V/m² that passed our other checks, our DFT code's and VASP's sizes differed by over a quarter at 17 of 48 sites of Ni and 12 of 44 of Ir, against 4% of all others.", "At Hf, Ti1, Ti2, Ni1 and Ni2, a coarser mesh of k-points may change the gradient by up to a quarter, or by 0.04 × 10²¹ V/m² where it is small."]}, "run_times": {"this_property": ["Our DFT code, r²SCAN single point with electric field gradients, 2 runs (11 atoms): 29 s (480 k-points) and 54 s (1,008 k-points) on 16 vCPUs (AMD EPYC).", "Our DFT code, r²SCAN single point (11 atoms, 480 k-points): 39 s on 16 vCPUs (AMD EPYC).", "Together these used 33 vCPU-minutes."]}}